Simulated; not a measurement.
{"formula": "CaPd2As2", "space_group": "I4/mmm", "property": "electron–phonon coupling and superconductivity", "method": {"name": "Harmonic phonons and their coupling to the electrons by linear response in r²SCAN, without spin–orbit coupling, and then the isotropic Eliashberg equations, with an assumed μ* of 0.13, the conventional value (arXiv:cond-mat/9604124), which we take at the phonons' root mean square energy", "program": "dft", "known_error": "In our tests on 39 superconductors it gave 0.3 to 5.5 times the measured transition temperature, and typically 1.3 times, on 20 its λ was typically 1.5 times the value inferred from experiment, and a few metals that hardly superconduct, or don't, got transitions of up to 12 K."}, "notes": ["The mesh of phonons stands for a supercell 12 Å wide. The electrons' smearing of 0.4 eV, with which the phonons were calculated, can hide a weak charge-density wave. For the sums over the Fermi surface, the phonons and their coupling were interpolated onto a much denser mesh.", "Our own script gets the gap at 0 K, which is Δ and not 2Δ, from the isotropic transition by Mitrović's fit, the coherence length from that gap, and the penetration depth from λ and the plasma energy, as means over directions for a crystal without defects."], "caution": "Some of these results are doubtful; see the notes after them.", "structure": {"cell": {"a": 4.298, "c": 10.241}, "sites": [["Ca", "2a", 0, 0, 0], ["Pd", "4d", 0, 0.5, 0.25], ["As", "4e", 0, 0, 0.3804]], "relaxed_in": "r²SCAN", "starting_structure": "a calculated one from the Materials Project"}, "values": {"electron_phonon_coupling_lambda": 0.57, "lambda_by_the_element_that_moves": {"Ca": 0.04, "Pd": 0.34, "As": 0.19}, "three_lowest_branches_share_of_lambda_percent": 50, "most_strongly_coupled_share_of_the_zone_that_gives_half_of_lambda_percent": 41, "superconducting_temperature_K": 1.2, "superconducting_temperature_at_other_mu_star_K": {"0.10": 1.8, "0.16": 0.73}, "superconducting_temperature_anisotropic_K": 1.4, "superconducting_temperature_by_mcmillans_formula_K": 1.4, "superconducting_temperature_by_allen_and_dynes_formula_K": 1.4, "superconducting_gap_meV": 0.18, "gap_spread_percent": 66, "london_penetration_depth_nm": 50, "coherence_length_nm": 510, "sommerfeld_coefficient_with_phonon_enhancement_mJ_per_K2_per_mol_of_formula_units": 6.6, "states_of_both_spins_at_fermi_level_per_eV_per_atom": 0.35, "plasma_energy_eV": 5.0, "root_mean_square_fermi_speed_1e6_m_per_s": 0.71, "coupling_weighted_logarithmic_mean_phonon_energy_meV": 8.9, "coupling_weighted_root_mean_square_phonon_energy_meV": 13, "lambda_times_mean_square_phonon_energy_meV2": 93, "phonon_energy_below_which_half_of_lambda_lies_meV": 7.2, "highest_phonon_energy_meV": 31}, "measured": ["The measured electron–phonon coupling is 0.474, by McMillan's formula from the critical temperature, on a single crystal (Anand et al., arXiv:1304.7148, 2013).", "The measured superconducting critical temperature is 1.27 K, by heat capacity, on a single crystal (Anand et al., arXiv:1304.7148, 2013).", "The measured Sommerfeld coefficient is 6.52 mJ/K² per mole of formula units, from 0.45 to 4.5 K, from the normal-state heat capacity, on a single crystal (Anand et al., arXiv:1304.7148, 2013).", "The coupling isn't measured directly. It is fitted to a tunnelling spectrum, or worked out from the critical temperature with an assumed Coulomb repulsion.", "A measured coefficient includes the enhancement of the electrons' mass by phonons and by spin fluctuations.", "Measured: Sommerfeld coefficient 1.3 mJ/(K² mol of atoms) (from 0.45 to 4.5 K, from the normal-state heat capacity, on a single crystal).", "Measured: electron–phonon coupling constant 0.474 (by McMillan's formula, inverted McMillan formula from Tc and the Debye temperature).", "Measured: superconducting temperature 1.27 K (ThCr2Si2 type, collapsed tetragonal)."], "ground_state": {"method": "r²SCAN", "program": "dft", "energy_above_hull_meV_per_atom": 15, "magnetic_order": "none"}, "notes_on_the_results": {"notes": ["The anisotropic transition temperature is from equations that let the gap vary over the Fermi surface, and follow the density of states away from the Fermi level. At a quarter of that temperature, the middle 90% of the states at the Fermi level have gaps of 0.14 to 0.27 meV, a spread of 66% of their mean.", "With an eighth of the points on the mesh for the Fermi surface, λ comes out within 1%, and the transition within 0.1 K. The full mesh's density of states is within 3% of the converged one. The phonons' own mesh wasn't refined. At q = (0.5, 0, 0.5) in the reciprocal axes of the cell that is given, where a distortion would double the primitive cell, the phonons are merely interpolated, so an instability there could be missed."]}, "run_times": {"this_property": ["r²SCAN single point, 2 runs (5 atoms): 4 s (128 k-points) and 10 s (972 k-points) on 4 vCPUs.", "r²SCAN relaxation (5 atoms, 400 k-points, 4 steps): 8 s on 4 vCPUs (AMD EPYC).", "r²SCAN DFPT electron–phonon coupling with its ground state, Boltzmann resistivity and Eliashberg equations (5 atoms, 432 k-points, 16-point q-mesh, 8,192-point fine k- and q-mesh): 16 min on 60 vCPUs (Intel Xeon).", "Together these used 16 vCPU-hours."]}}